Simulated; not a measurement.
{"formula": "Ba2TiSi2O8", "space_group": "P4bm", "property": "point defect", "of": {"defect": "Si on Ti's site"}, "method": {"name": "r²SCAN supercell at one k-point, searched from several starting structures in PBEsol, corrected for its size, and set against HSE06's band edges", "program": "VASP 6.6.1, with our DFT code for the band edges and the permittivity, and pydefect 0.10.1 for the correction"}, "notes": ["Charges from +2 to −2 were calculated, in a supercell of 52 atoms whose images lie 10.0 Å apart. There, at one mean-value k-point, away from Γ, VASP relaxed 17 defect structures with PBEsol, and then, with r²SCAN, the best at each charge that the defect held. A relaxation stops, often at its first step in the second functional, once it is predicted to gain under 4 meV more in the first or 8 meV in the second, and that gain is counted. One that runs out of steps may have up to 50 meV left. The size correction (after Kumagai and Oba) uses a static permittivity of 8.1 to 16.4 by axis.", "O₂ is taken as no richer than at 1000 K and 1 bar, and all else is at 0 K.", "An electron that might trap itself beside it wasn't sought. This Si has no valence electron left to give once the defect's charge is 0, so at +2 the further holes are on the host's atoms. Only the nearest neighbours are listed, so longer bonds may be left out. In such a compound of Ti, HSE06's gap may be too wide as well as too narrow, and the levels' depths err with it. The edges' error also passes into the formation energies of charged states, and of those with a shallow or localised carrier.", "The remaining notes are on the crystal's structure and ground state.", "In a wide-gap oxide of Ti, V, Nb, Ta, Mo or W, the gap in r²SCAN is typically 0 to 15% below the measured edge of absorption, by our tests."], "caution": "Some of these results are doubtful; see the notes after them.", "values": {"host_band_gap_eV": 5.85, "stable_charges": [0], "further_charges_may_be_stable": true, "transition_levels": [], "formation_energy_with_fermi_level_at_valence_band_top_eV": {"0": 1.16}, "formation_energy_with_fermi_level_in_mid_gap_eV": 1.16, "growth_for_these_energies": {"favours_the_defect": "most", "chemical_potentials_from_elements_at_0_K_eV": {"Si": -0.21, "Ti": -1.38}, "in_equilibrium_with": ["solid Ba₂Si₃O₈ from the Materials Project"]}, "opposite_growth": {"chemical_potentials_from_elements_at_0_K_eV": {"Si": -1.65, "Ti": -2.37}, "in_equilibrium_with": ["solid Ba₄Ti₁₃O₃₀ from the Materials Project", "solid BaTiO₃ from the Materials Project"], "adds_to_formation_energy_eV": 0.46}}, "structure": {"cell": {"a": 8.552, "c": 5.214}, "sites": [["Ba", "4c", 0.1731, 0.6731, 0], ["Ti", "2a", 0, 0, 0.4596], ["Si", "4c", 0.3719, 0.8719, 0.4831], ["O", "2a", 0, 0, 0.7833], ["O", "2b", 0.5, 0, 0.3673], ["O", "4c", 0.3736, 0.8736, 0.7884], ["O", "8d", 0.0772, 0.2073, 0.3518]], "relaxed_in": "r²SCAN", "starting_structure": "a measured one from the Crystallography Open Database"}, "ground_state": {"method": "r²SCAN", "program": "our DFT code", "energy_above_hull_meV_per_atom": 0, "magnetic_order": "none"}, "notes_on_the_results": {"notes": ["Aligned by the mean electrostatic potential, HSE06's valence-band top lies 0.80 eV below r²SCAN's, and its conduction-band bottom 0.70 eV above r²SCAN's, whose gap is 4.36 eV with the supercell's settings. Unless it is said below, a deep level stays put while those edges move, so its depth changes by that edge's shift.", "At a charge of 0, it has 5 O at 1.61 to 1.81 Å, where Ti had 5 O at 1.69 to 1.97 Å. At a charge of +1, with one unpaired electron and 82% of the atoms' spin on one O, it has 5 O at 1.69 to 1.75 Å, where Ti had 5 O at 1.69 to 1.97 Å. At a charge of +2, it has 5 O at 1.63 to 2.00 Å, where Ti had 5 O at 1.69 to 1.97 Å, and lies 0.3 Å off the site, and one O atom has moved 1.0 Å off its site, and two O have formed a bond of 1.54 Å.", "The following capture's numbers are only for information, and aren't settled, since the energy of one of its two charges isn't. At a charge of +1 the defect can capture an electron from the conduction-band bottom, which frees 4.48 eV. The atoms then move, by 4.6 amu^½ Å in mass-weighted distance, and give 1.59 eV to phonons, so the emission peaks at 2.88 eV. Of that relaxation, 0.53 eV is the correction for the cell's size, mostly for the ions' polarisation beyond it. The motion and its forces are only those within the cell. By the forces that set off that motion, the phonons' mean energy is 69 meV, and so the Huang–Rhys factor is 23. That makes the band 0.78 eV wide at half its height in the cold, and 0.84 eV at 300 K. The two states' parabolas cross 1.3 eV up, which is the classical barrier to capture without light. Any error in HSE06's gap passes into these energies.", "At a charge of +1, but for the move of the valence-band top to HSE06's, holes are bound hardly more deeply than in the perfect crystal, if at all, and may lie on the host. So that charge isn't counted. Whether a charge more positive than 0 is stable isn't known, since that turns on an energy that this method can't give.", "These numbers aren't settled, and are only for information. With the Fermi level at the valence-band top, the formation energy came out at −0.50 eV at a charge of +2 and −0.21 eV at +1. Counted from the valence-band top, the runs put the level (+2/+1) at 0.29 eV and the level (+1/0) at 1.37 eV."], "on_the_method": {"known_error": "This sort of defect wasn't checked systematically, but donors' levels deeper than 0.1 eV were 0.4 eV from measured ones on average, and anion vacancies' 0.6 eV; formation energies were 0.5 eV off for Schottky and Frenkel pairs, nearly all in halides, and a like calculation of neutral oxygen vacancies was 0.8 eV off."}}, "run_times": {"this_property": ["Our DFT code, r²SCAN single point (26 atoms, 24 k-points): 9 s on 4 vCPUs (Intel Xeon 6975P-C).", "Our DFT code, HSE06 single point with band energies (26 atoms, 16 k-points, bands at 5 k-points): 2.0 min on 16 vCPUs (AMD EPYC).", "Our DFT code, r²SCAN single point with band energies (26 atoms, 54 k-points, bands at 4 k-points): 25 s on 4 vCPUs (Intel Xeon 6975P-C).", "Our DFT code, r²SCAN DFPT Γ-point phonons, permittivity and Born charges with their ground state (26 atoms, 24 k-points, further k-points of its own for the field's response): 98 s on 16 vCPUs (AMD EPYC).", "pydefect, finite-size charge corrections, 16 runs: 1 to 3 s each on 4 vCPUs (AMD EPYC), summing to 32 s.", "Its runs, timed or not, include those on the perfect crystal, and any on an element, but not those behind its hull of competing phases."]}}